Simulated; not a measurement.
{"formula": "Tb3Al", "space_group": "Pm-3m", "property": "plasma frequency and Fermi velocity", "method": {"name": "r²SCAN", "program": "Our DFT code and BoltzTraP2 26.3.1", "known_error": "In our tests on 28 metals, its plasma frequencies missed the measured ones by 13% in the median and were mostly too high, most of all in the magnets Fe and FeSn, at 1.7 and 2.6 times the measured."}, "notes": ["BoltzTraP2 interpolated the bands from 85 irreducible k-points. The sums over the Fermi surface are at 300 K, without spin–orbit coupling. The plasma frequency is Drude's, unscreened. All electrons are taken to have one mean free path λ, which isn't calculated. Correlations that make electrons heavier are left out.", "These are the figures of the magnetic order that is given, and can change much with that order.", "The remaining notes are on the crystal's structure and ground state.", "A real form can lie above another if it is made at high pressure or temperature. DFT can also misrank two forms, as r²SCAN puts rutile above anatase, and hcp Co above bcc.", "Tb is calculated as trivalent, with its 4f electrons held in the core, so their moment and levels are left out. Its PAW file is pslibrary's, regenerated with an added f projector that was set by agreement with VASP."], "caution": "The crystal's structure or ground state is in some doubt; see the notes after the results.", "values": {"plasma_frequency_eV": 3.74, "rms_fermi_velocity_1e5_m_per_s": 3.86, "resistivity_times_mean_free_path_1e-16_ohm_m2": 14.1, "spin_polarisation_of_current_percent": 0}, "structure": {"cell": {"a": 4.756}, "sites": [["Tb", "3c", 0, 0.5, 0.5], ["Al", "1a", 0, 0, 0]], "relaxed_in": "r²SCAN", "starting_structure": "a calculated one from the Materials Project"}, "ground_state": {"method": "r²SCAN", "program": "our DFT code", "energy_above_hull_meV_per_atom": 29, "magnetic_order_without_4f_moments": "ferromagnetic", "kind_of_order_is_decided_in_this_method": false}, "notes_on_the_results": {"notes": ["The mean plasma frequency is 2.65 eV for the majority spin and 2.64 eV for the minority spin, which add in squares. In these sums the two spins have 0.50 and 0.46 states per eV and atom, with root-mean-square velocities of 3.79 and 3.94 × 10⁵ m/s. With one relaxation time, the current's spin polarisation is 0%.", "The remaining notes are on the crystal's structure and ground state.", "Another structure of this formula, one built by analogy with a form of Ce₃Al, in space group P6_3/mmc, lies 19 meV per atom below the crystal.", "The magnetic order is undecided, since the lowest states are too close to rank with confidence. DFT often gives a metal weak moments, outside its 4f shells, that the real one lacks, so this one's may not be real.", "Its lanthanide's own metal may have a lower magnetic order or stacking than we have counted, which could raise the energy above the hull slightly."]}, "run_times": {"this_property": ["Our DFT code, r²SCAN single point with band energies, 2 runs (4 atoms, 2,048 k-points, spin-polarised): 30 s (bands at 40 k-points) and 30 s (bands at 85 k-points) on 4 vCPUs (AMD EPYC).", "Our DFT code, r²SCAN single point with band energies (4 atoms, 2,048 k-points, bands at 320 k-points, spin-polarised): 11 s on 16 vCPUs (AMD EPYC).", "BoltzTraP2, band interpolation and Boltzmann transport, 2 runs (4 atoms, 6 bands): 4 s (40 irreducible k-points) and 5 s (85 irreducible k-points) on 4 vCPUs (Intel Xeon).", "Together these used 7.5 vCPU-minutes."]}}